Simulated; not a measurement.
{"material": "amorphous SiO₂/largely crystalline HfO₂ with an oxide layer of 75% Eu and 25% Rb", "family": "dipole layers between amorphous silica and largely crystalline hafnia", "design": {"dopant": "Rb", "codopant": "Eu", "share": 75}, "added_cations_1e14_per_cm2": {"Eu": 5.44, "Rb": 1.81}, "method": "Learned potentials made this structure. NEP89 quenched the two films, and PET-MAD relaxed them, and then, with every mass set to 25 u, melted the middle of the stack at 5000 K, held it at 3200 K for 4.5 ps, cooled it to 1400 K in 9 ps and then to 100 K, and relaxed it. r²SCAN in VASP at 420 eV (PAW, Γ point, dipole correction) then relaxed it for up to 12 steps, towards 0.12 eV/Å. Atoms tagged 0 stayed where the potentials put them, and those tagged 2 moved as one body. A threshold shift is the vacuum step of a blank, which is the same stack with a layer of HfO₂, less this stack's. The learned potential is poor for open 4f shells, so it melted Y in place of Eu, and only the DFT relaxation tells the two apart. There Eu is trivalent, with its 4f electrons held in the core, so their levels are left out of the gap. Our DFT code has no PAW file of Eu, Gd or Yb with 4f in the core, so VASP calculated these cells. The undoped ones are our DFT code's.", "check_against_measurements": "This method missed its check: for six elements, differences between mean shifts were 0.32 V off, where 0.25 was allowed and predicting no change gives 0.44. That supports a large change's direction, and not its size. The other quantities are unchecked. No measured shift was compared for Eu. No measured shift was compared for Rb.", "limits": "There is no silicon channel, gate metal or fixed charge, and the layer was put at the interface by hand. The potentials have no explicit long-range electrostatics. PET-MAD's energies favour large dipoles more than r²SCAN's do, so it probably exaggerates differences between layers. The slab's free faces can set its gap. The melt's height is fixed by an assumed volume for each oxide, which the added thickness mostly repeats.", "note": "This is one small glass. Its step scatters from glass to glass by 0.6 to 1.2 V, depending on the layer, so only the mean of many is a prediction. A state's shares are of its weight inside VASP's PAW spheres, and another division would give other shares.", "zero_of_the_shifts": "The blank only adds HfO₂ to HfO₂, which should shift nothing, yet its vacuum step lies 0.26 ± 0.05 V from that of the stack with no layer, for an unknown cause. So the zero of these shifts is unsure by about that much, and those from the blank were mostly more negative than the measured ones.", "threshold_shift_of_all_cells_V": {"mean": -0.809, "standard_error": 0.083, "cells": 127, "mean_from_the_stack_with_no_layer": -0.547}, "r2SCAN": {"vacuum_step_hafnia_less_silica_eV": -0.771, "slab_gap_eV": 3.528, "highest_filled_state_shares": {"O": 0.79, "Si": 0.0, "Hf": 0.02, "Eu": 0.19, "Rb": 0.0}, "lowest_empty_state_shares": {"O": 0.16, "Si": 0.0, "Hf": 0.83, "Eu": 0.01, "Rb": 0.0}, "threshold_shift_V": -0.722, "largest_force_left_eV_per_angstrom": 0.899, "dopants": {"Eu": {"effective_coordination_number": 4.87, "oxygen_bond_angstrom": 2.285, "share_of_its_oxygens_on_Si": 0.28, "share_of_its_oxygens_on_Hf": 0.76}, "Rb": {"effective_coordination_number": 4.98, "oxygen_bond_angstrom": 2.926, "share_of_its_oxygens_on_Si": 0.55, "share_of_its_oxygens_on_Hf": 0.45}}, "Si_O_Si_bridges": 45, "oxygens_on_one_Si": 6, "O_O_bonds": 0}, "HSE06_on_that_structure": {"slab_gap_eV": 4.576}, "structure_from_the_learned_potentials": {"cell_angstrom": [10.5, 10.5, 29.0], "elements": "O Si Si O O Si Si O O Si O O Si O O O O O Si O O O O O O O O O Si O O Si O O O Si Si O O O Si O O O Si O O Si O O Si Si Si O Si O O O O Si O O Si Si Si O Si Si O O O O Hf Hf O Hf Hf O O O Hf Hf O O O O O O O O O O Hf O O O Hf Hf Hf O O O O O O Hf O Hf O O O O O O O O O Hf Hf Hf O O O Hf O O O Hf O O Hf Hf Hf O O Hf O O Hf O O Hf O Hf O Eu Eu Eu O O Rb Eu O O O O O Eu Rb O Eu O", "tags": "100010111110100100110000101010101110111100001000010111000110101000100110121112112212122212122221121221112221121211222221211111121211212222111122111111111111111111", "positions_angstrom": [[10.439, 10.426, 9.948], [2.773, 7.508, 5.949], [5.548, 6.995, 6.753], [3.584, 1.217, 7.694], [2.551, 1.779, 10.066], [3.217, 6.475, 8.459], [0.082, 4.918, 10.406], [3.28, 3.271, 12.175], [4.179, 10.261, 9.977], [4.453, 10.213, 11.594], [8.328, 2.506, 9.048], [2.497, 7.604, 7.548], [2.481, 1.941, 11.7], [8.548, 8.969, 5.791], [0.393, 4.509, 6.527], [1.568, 8.416, 11.829], [6.854, 7.806, 7.265], [10.115, 5.268, 8.89], [3.843, 1.218, 9.271], [2.653, 7.489, 14.23], [9.142, 8.653, 8.361], [6.147, 5.694, 5.991], [2.276, 0.732, 5.561], [8.913, 0.657, 7.328], [1.598, 4.369, 10.656], [10.33, 0.14, 5.184], [1.012, 1.749, 12.232], [8.212, 4.478, 7.235], [2.542, 8.657, 13.158], [4.796, 1.503, 5.411], [9.382, 4.009, 11.013], [2.027, 4.667, 6.481], [2.79, 6.72, 10.048], [8.506, 10.028, 12.187], [5.098, 2.192, 9.68], [0.05, 9.358, 8.781], [5.427, 3.768, 9.461], [3.541, 0.834, 12.298], [6.016, 10.422, 11.879], [4.007, 8.878, 12.426], [6.69, 4.342, 6.692], [7.545, 0.778, 5.067], [4.416, 7.71, 5.796], [2.776, 3.269, 6.071], [7.475, 0.374, 11.303], [5.593, 3.934, 7.834], [2.401, 5.958, 5.513], [9.656, 5.201, 7.343], [9.346, 6.672, 6.732], [7.743, 1.984, 11.561], [8.824, 0.057, 5.796], [3.092, 4.644, 11.334], [1.383, 7.359, 10.614], [0.836, 8.092, 9.357], [1.202, 10.078, 5.889], [2.55, 5.073, 7.969], [4.798, 6.534, 8.113], [0.237, 6.35, 11.18], [4.25, 4.645, 10.159], [6.364, 1.635, 5.824], [6.786, 4.146, 10.302], [6.475, 1.238, 7.407], [8.089, 3.169, 10.505], [3.366, 1.736, 6.178], [7.773, 1.135, 8.39], [0.888, 9.844, 7.479], [3.494, 6.058, 14.17], [8.456, 7.984, 7.057], [6.737, 3.186, 5.579], [5.007, 6.366, 14.624], [7.447, 0.172, 9.672], [1.851, 8.677, 5.295], [5.91, 4.021, 18.204], [4.584, 2.181, 23.507], [6.424, 4.889, 20.246], [8.07, 2.212, 20.039], [2.691, 1.909, 17.562], [2.833, 1.033, 23.931], [4.077, 3.419, 17.453], [0.692, 6.156, 17.765], [2.831, 10.099, 22.403], [6.336, 10.097, 22.402], [1.322, 3.44, 17.78], [4.583, 3.434, 21.925], [7.97, 8.97, 17.567], [6.336, 8.724, 23.872], [9.834, 8.723, 23.883], [8.094, 8.686, 21.92], [5.287, 8.826, 17.729], [2.831, 6.285, 23.932], [3.088, 10.179, 20.328], [4.584, 0.71, 22.116], [9.831, 4.843, 22.408], [8.083, 5.962, 22.112], [6.334, 1.032, 23.93], [2.961, 2.461, 19.9], [8.064, 5.802, 19.568], [4.583, 7.432, 23.504], [1.271, 9.731, 19.447], [1.075, 8.686, 21.92], [8.086, 3.436, 21.923], [9.894, 9.884, 20.286], [7.932, 0.72, 18.666], [6.699, 0.058, 15.732], [1.082, 0.713, 22.114], [2.83, 4.845, 22.41], [4.582, 5.959, 22.117], [1.048, 3.124, 19.791], [8.244, 3.658, 18.724], [6.335, 3.474, 23.878], [1.258, 9.279, 17.546], [8.086, 0.713, 22.112], [9.935, 4.947, 20.306], [7.692, 7.576, 15.19], [1.082, 3.434, 21.928], [2.829, 8.725, 23.872], [6.333, 6.284, 23.93], [8.086, 2.18, 23.505], [6.333, 4.846, 22.407], [6.225, 0.118, 17.62], [4.584, 8.684, 21.92], [6.182, 10.1, 20.244], [2.322, 7.811, 19.573], [8.378, 9.383, 15.688], [5.982, 2.454, 19.581], [6.848, 7.484, 19.805], [1.248, 1.102, 18.763], [8.085, 7.432, 23.503], [7.532, 5.833, 17.604], [9.829, 3.472, 23.881], [8.135, 9.048, 19.634], [0.931, 10.076, 15.797], [1.08, 7.433, 23.504], [4.765, 5.914, 17.976], [9.83, 6.28, 23.932], [9.834, 10.094, 22.405], [9.833, 1.029, 23.933], [1.081, 5.96, 22.116], [4.46, 1.314, 20.103], [9.945, 2.124, 20.345], [9.372, 4.39, 15.689], [0.853, 6.463, 19.695], [2.833, 3.474, 23.883], [1.082, 2.179, 23.51], [6.66, 2.818, 16.789], [9.472, 6.344, 16.306], [2.7, 5.17, 17.34], [0.124, 10.356, 12.043], [9.696, 0.587, 15.808], [9.446, 7.415, 19.535], [4.788, 2.434, 14.615], [5.984, 7.098, 16.522], [2.314, 1.063, 15.878], [2.774, 5.055, 15.173], [4.377, 0.805, 18.13], [1.66, 9.824, 13.815], [3.346, 5.744, 12.508], [4.649, 8.004, 19.664], [6.738, 7.258, 12.567], [2.187, 4.967, 19.994], [8.825, 2.694, 16.706], [10.184, 8.459, 15.41]]}, "structure_after_r2SCAN": {"cell_angstrom": [10.5, 10.5, 29.0], "elements": "O Si Si O O Si Si O O Si O O Si O O O O O Si O O O O O O O O O Si O O Si O O O Si Si O O O Si O O O Si O O Si O O Si Si Si O Si O O O O Si O O Si Si Si O Si Si O O O O Hf Hf O Hf Hf O O O Hf Hf O O O O O O O O O O Hf O O O Hf Hf Hf O O O O O O Hf O Hf O O O O O O O O O Hf Hf Hf O O O Hf O O O Hf O O Hf Hf Hf O O Hf O O Hf O O Hf O Hf O Eu Eu Eu O O Rb Eu O O O O O Eu Rb O Eu O", "tags": "100010111110100100110000101010101110111100001000010111000110101000100110121112112212122212122221121221112221121211222221211111121211212222111122111111111111111111", "positions_angstrom": [[10.379, 10.408, 9.961], [2.773, 7.508, 5.949], [5.548, 6.995, 6.753], [3.584, 1.217, 7.694], [2.532, 1.727, 10.042], [3.217, 6.475, 8.459], [0.054, 4.927, 10.405], [3.276, 3.268, 12.068], [4.2, 10.212, 9.917], [4.471, 10.173, 11.542], [8.288, 2.525, 9.046], [2.497, 7.604, 7.548], [2.484, 1.907, 11.683], [8.548, 8.969, 5.791], [0.393, 4.509, 6.527], [1.638, 8.37, 11.849], [6.854, 7.806, 7.265], [10.115, 5.268, 8.89], [3.84, 1.185, 9.269], [2.791, 7.399, 14.171], [9.142, 8.653, 8.361], [6.147, 5.694, 5.991], [2.276, 0.732, 5.561], [8.913, 0.657, 7.328], [1.548, 4.324, 10.565], [10.33, 0.14, 5.184], [1.03, 1.706, 12.248], [8.212, 4.478, 7.235], [2.667, 8.626, 13.151], [4.796, 1.503, 5.411], [9.321, 4.065, 11.016], [2.027, 4.667, 6.481], [2.782, 6.712, 10.016], [8.436, 10.216, 12.319], [5.105, 2.161, 9.671], [0.05, 9.358, 8.781], [5.404, 3.737, 9.436], [3.573, 0.812, 12.222], [6.018, 10.443, 11.842], [4.086, 8.817, 12.343], [6.69, 4.342, 6.692], [7.545, 0.778, 5.067], [4.416, 7.71, 5.796], [2.776, 3.269, 6.071], [7.438, 0.468, 11.328], [5.593, 3.934, 7.834], [2.401, 5.958, 5.513], [9.656, 5.201, 7.343], [9.346, 6.672, 6.732], [7.667, 2.072, 11.556], [8.824, 0.057, 5.796], [3.041, 4.602, 11.193], [1.399, 7.354, 10.616], [0.846, 8.103, 9.367], [1.202, 10.078, 5.889], [2.55, 5.073, 7.969], [4.798, 6.534, 8.113], [0.247, 6.348, 11.175], [4.182, 4.606, 10.017], [6.364, 1.635, 5.824], [6.738, 4.19, 10.281], [6.475, 1.238, 7.407], [8.046, 3.224, 10.488], [3.366, 1.736, 6.178], [7.773, 1.135, 8.39], [0.888, 9.844, 7.479], [3.647, 6.0, 13.846], [8.456, 7.984, 7.057], [6.737, 3.186, 5.579], [5.191, 6.302, 14.126], [7.474, 0.198, 9.703], [1.851, 8.677, 5.295], [5.991, 4.194, 17.61], [4.655, 2.293, 22.79], [6.561, 5.038, 19.578], [8.155, 2.336, 19.328], [2.793, 2.118, 16.873], [2.904, 1.144, 23.214], [4.185, 3.564, 17.039], [0.771, 6.23, 17.258], [2.902, 10.21, 21.687], [6.407, 10.209, 21.685], [1.362, 3.568, 17.143], [4.655, 3.546, 21.209], [7.988, 9.166, 16.758], [6.407, 8.836, 23.155], [9.905, 8.835, 23.167], [8.166, 8.798, 21.204], [5.313, 8.89, 17.02], [2.902, 6.397, 23.216], [3.108, 10.286, 19.623], [4.655, 0.821, 21.4], [9.902, 4.955, 21.691], [8.154, 6.074, 21.396], [6.406, 1.144, 23.214], [2.879, 2.447, 19.17], [8.242, 5.935, 18.876], [4.654, 7.543, 22.787], [1.3, 9.767, 18.714], [1.146, 8.797, 21.204], [8.157, 3.548, 21.207], [10.001, 10.031, 19.595], [7.97, 0.744, 18.144], [6.633, 0.485, 15.199], [1.154, 0.824, 21.398], [2.901, 4.957, 21.694], [4.653, 6.071, 21.401], [1.085, 3.374, 19.123], [8.293, 3.822, 18.065], [6.406, 3.585, 23.162], [0.694, 9.12, 16.915], [8.157, 0.824, 21.395], [10.08, 5.02, 19.612], [7.744, 7.985, 14.391], [1.153, 3.546, 21.211], [2.9, 8.836, 23.155], [6.404, 6.396, 23.214], [8.157, 2.291, 22.789], [6.404, 4.958, 21.691], [6.256, 0.125, 17.066], [4.656, 8.796, 21.204], [6.156, 10.151, 19.507], [2.418, 7.934, 18.78], [8.27, 9.859, 14.706], [6.072, 2.49, 18.871], [7.03, 7.615, 19.024], [1.364, 0.94, 17.657], [8.156, 7.543, 22.787], [8.003, 6.153, 16.947], [9.9, 3.583, 23.165], [8.279, 9.18, 18.854], [0.826, 10.521, 15.486], [1.151, 7.544, 22.788], [4.977, 6.07, 17.471], [9.901, 6.392, 23.216], [9.905, 10.205, 21.689], [9.904, 1.14, 23.216], [1.152, 6.072, 21.4], [4.483, 1.408, 19.387], [10.065, 2.206, 19.47], [9.702, 5.095, 14.775], [0.959, 6.632, 19.145], [2.904, 3.586, 23.166], [1.154, 2.29, 22.793], [6.807, 3.679, 15.924], [9.808, 6.996, 15.699], [2.837, 5.402, 16.876], [0.155, 10.274, 12.145], [9.59, 1.056, 15.168], [9.607, 7.552, 18.99], [5.07, 2.61, 14.157], [6.292, 7.217, 15.917], [2.227, 1.415, 15.194], [2.995, 4.918, 14.784], [4.409, 0.898, 17.438], [1.929, 9.84, 13.814], [3.317, 5.793, 12.238], [4.783, 8.032, 18.997], [6.863, 6.904, 11.998], [2.353, 5.127, 19.381], [8.99, 3.416, 15.826], [10.119, 9.111, 14.419]]}, "run_times": ["melt and quench of 2 cells with the learned potential PET-MAD, 64 runs (162 atoms): 2,958 to 5,435 s each on 4 vCPUs (AMD EPYC, Intel Xeon).", "r²SCAN relaxation in VASP, 127 runs (162 atoms): 1,085 to 6,194 s each on 16 vCPUs (AMD EPYC, Intel Xeon).", "HSE06 single point in VASP, 4 runs (162 atoms): 1,265 to 1,934 s each on 16 vCPUs (AMD EPYC, Intel Xeon)."]}